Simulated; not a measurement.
{"formula": "AgBiS2", "space_group": "R-3m", "property": "spin–orbit splittings at the band edges", "method": {"name": "r²SCAN with spin–orbit coupling", "program": "dft", "known_error": "In our tests on 11 semiconductors with no atom heavier than tellurium, r²SCAN's split-off energies were typically 5% under the measured ones (in Carrier and Wei, arXiv:cond-mat/0403409), while its gaps are usually too narrow, and its spin splittings have had only one test against measurement (Sakano et al., arXiv:1205.3005)."}, "notes": ["The bands, and so the gap, were made self-consistent with spin–orbit coupling, with no atom moved.", "The crystal has an inversion, which with time reversal keeps every level twofold, so no band's spins are split.", "Coordinates of k are in the reciprocal axes of the conventional cell.", "The remaining notes are on the crystal's structure and ground state.", "A crystal with this formula and space group has been made, but this one began from another, predicted structure, and needn't have the same arrangement of atoms.", "r²SCAN+rVV10 puts Cu's and Ag's filled d levels too high, so such a compound's gap is typically 0.6 to 1.1 eV too narrow, and can close.", "With spin–orbit coupling a gap in r²SCAN+rVV10 is usually too narrow, so it needn't be nearer the real one than the gap without."], "structure": {"cell": {"a": 4.104, "c": 23.031}, "sites": [["Ag", "3a", 0, 0, 0], ["Bi", "3b", 0, 0, 0.5], ["S", "6c", 0, 0, 0.1012]], "relaxed_in": "r²SCAN+rVV10", "starting_structure": "a calculated one from the Alexandria database"}, "values": {"r²SCAN_gap_without_the_coupling_eV": 1.54, "r²SCAN_gap_with_the_coupling_eV": 0.97, "valence_top_at": "near k = (0.28, 0.28, 1.47)", "conduction_bottom_at": "Γ", "valence_spin_splitting_meV": 0, "valence_spin_splitting_coefficient_α_eV_Å": 0, "conduction_spin_splitting_meV": 0, "conduction_spin_splitting_coefficient_α_eV_Å": 0}, "measured": ["Measured on AgBiS2 (phase not stated): band gap 0.9 eV (reflectivity).", "Measured on AgBiS2 (alloy, Fm-3m): band gap 0.98 eV (295 K, UV-Vis-NIR absorption)."], "ground_state": {"method": "r²SCAN+rVV10", "program": "dft", "energy_above_hull_meV_per_atom": 101, "magnetic_order": "none"}, "notes_on_the_results": {"notes": ["Without the coupling, the conduction edge at Γ has three levels within 1.37 eV. With it, the second pair of levels there lies 1.75 eV higher than the first, and the third 2.58 eV higher. The closest fit to one threefold level has a split-off energy of 1.80 eV. That doesn't count as a value, since levels so far apart may be unrelated, and fit by chance.", "Without the coupling, the valence edge isn't a threefold level that lies clear of the other bands, so it gets no split-off energy.", "The remaining notes are on the crystal's structure and ground state.", "The crystal lies 101 meV per atom above another structure of this formula, one from our own calculations in space group P3_121."]}, "run_times": {"this_property": ["r²SCAN single point, 2 runs (4 atoms): 4 s (100 k-points) and 5 s (392 k-points) on 4 vCPUs (AMD EPYC).", "r²SCAN single point with band energies, 3 runs (4 atoms, 100 k-points): from 4 s (bands at 11 k-points) to 5 s (bands at 43 k-points) on 4 vCPUs (AMD EPYC), summing to 14 s.", "r²SCAN+SOC single point with band energies (4 atoms, 100 k-points, with a search for the band edges over many further k-points): 7 s on 16 vCPUs (AMD EPYC).", "Together these used 3.4 vCPU-minutes."]}}